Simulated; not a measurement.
{"formula": "Cd2SnGeAs4", "space_group": "I-4", "property": "refractive index and optical absorption", "method": {"name": "r²SCAN+rVV10 by independent particles, moved to HSE06's gap, without excitons, local fields, phonons or spin–orbit coupling", "program": "dft"}, "caution": "Some of these results are doubtful; see the notes after them.", "structure": {"cell": {"a": 6.033, "c": 11.619}, "sites": [["Cd", "2a", 0, 0, 0], ["Cd", "2c", 0, 0.5, 0.25], ["Sn", "2b", 0, 0, 0.5], ["Ge", "2d", 0, 0.5, 0.75], ["As", "8g", 0.2338, 0.2639, 0.6306]], "relaxed_in": "r²SCAN+rVV10", "starting_structure": "a calculated one from the Materials Project"}, "values": {"refractive_index_at_589_nm": null, "onset_of_direct_absorption_at_1_per_μm_eV": null}, "ground_state": {"method": "r²SCAN+rVV10", "program": "dft", "energy_above_hull_meV_per_atom": 3, "magnetic_order": "none"}, "notes_on_the_results": {"notes": ["The unshifted direct gap is under 0.15 eV. The dipoles grow as one over that gap, and a shift doesn't shrink them, so the absorption near the edge can be far too high. So none of the figures in these notes is given as a value.", "Optical spectrum by independent particles, in the DFT code with r²SCAN+rVV10, without excitons, local fields, phonons or spin–orbit coupling. Every transition is moved up by 0.34 eV, which makes the least direct gap 0.41 eV, as in HSE06. That is also its band gap.", "The transition across r²SCAN+rVV10's least direct gap, at Γ, is allowed: its Kane energy 2|p|²/m is 4.45 eV, as a mean over polarisations (0.00 across c and 13 along c). Another strong one lies only 0.15 eV higher, and isn't counted.", "Averaged over polarisations, absorption reaches 1 per μm (10⁴ cm⁻¹) at 0.57 eV, which is 0.16 eV above the band gap of 0.41 eV, and 10 per μm at 1.81 eV. At 589 nm (2.10 eV) it is 33 per μm.", "Some polarisation reaches 1 per μm at 0.42 eV, and at 0.62 eV all of them do, a spread of 0.20 eV. By axis, it is first reached at 0.62 eV across c and 0.42 eV along c.", "Up to 7 eV, the mean ε₂ has peaks of 14 at 2.3 eV and 15 at 4.6 eV.", "With the ions held, the mean permittivity is 13.54 in the static limit, for a long-wave index of 3.68 and a birefringence of 0.132. At 589 nm the mean refractive index is 4.48 (4.53 across c and 4.43 along c), with a birefringence of 0.102. That photon's energy lies above the direct gap, so the index there is the real part of a complex one, and can change fast with the wavelength. The mean index doesn't rise from 656 nm to 486, where it is 4.41 and 3.36, so it has no Abbe number.", "Sunlight (AM1.5G) offers 66.9 mA/cm² above the band gap of 0.41 eV, of which a film 500 nm thick on a mirror, with no reflection at its front, absorbs 62.8. With only the radiative loss of a perfect absorber with that gap, the film's efficiency would be 9.3%.", "The shift exceeds the gap that it corrects, so the strength of the absorption near the edge is uncertain.", "The remaining notes are on the crystal's structure and ground state.", "In r²SCAN+rVV10, a gap as narrow as this crystal's is often half the real one, or less."], "on_the_method": {"known_error": "Our tests don't cover a spectrum that fails its checks."}}, "run_times": {"this_property": ["HSE06 single point with band energies, 2 runs (8 atoms, 75 k-points): 55 s (bands at 1 k-point) and 74 s (bands at 3 k-points) on 16 vCPUs (Intel Xeon).", "r²SCAN+rVV10 single point with independent-particle optics, 2 runs (8 atoms, 300 k-points): 28 s (1 k-point for the optics, 11 empty bands) and 10 min (39 empty bands) on 4 vCPUs (AMD EPYC).", "Together these used 76 vCPU-minutes."]}}